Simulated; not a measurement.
{"formula": "VPd3", "space_group": "P6_3/mmc", "property": "magnetic moments under pressure", "method": {"name": "r²SCAN, from cells of slightly less and more volume with the shape and atoms relaxed, at 0 K", "program": "dft", "known_error": "In our tests of r²SCAN on three strongly magnetic metals, the net moment's fall with pressure was within 12% of the measured one in two of them, but three times too small in YFe₂, and in 29 crystals whose d ln m/d ln V was 1 or more, another meta-GGA found no magnetic order in half, and typically differed by a factor of two in the rest."}, "notes": ["The remaining notes are on the crystal's structure and ground state.", "r²SCAN can give a metal moments that are too large, or that the real one lacks, and can choose the wrong order."], "structure": {"cell": {"a": 5.474, "c": 4.478}, "sites": [["V", "2c", "1/3", "2/3", 0.25], ["Pd", "6h", 0.8313, 0.6626, 0.25]], "relaxed_in": "r²SCAN", "starting_structure": "a calculated one from the Materials Project"}, "values": {"log_moment_slope_with_log_volume": 1.82, "hydrostatic_bulk_modulus_GPa": 184}, "measured": ["Measured on VPd3 (I4/mmm): bulk modulus 180.3 GPa (ultrasonic sound velocities at 10 MHz)."], "ground_state": {"method": "r²SCAN", "program": "dft", "energy_above_hull_meV_per_atom": 0, "magnetic_order": "antiferromagnetic"}, "notes_on_the_results": {"notes": ["With 2% less and more volume (steps of 0.02 in ln V), and the shape and atoms relaxed, in the same magnetic order, the pressure changes by +3.88 and −3.48 GPa, which is a bulk modulus of 184 GPa. Each 1% of volume changes a by 0.33% and c by 0.34%.", "The integral of the spin density's size, which is 0.53 μB per atom, changes by −3.64% when squeezed and by +3.64% when stretched, so d ln m/d ln V is 1.82."]}, "run_times": {"this_property": ["r²SCAN relaxation in a fixed cell, 5 runs (8 atoms, 891 k-points, spin-polarised): from 12 s (1 step) to 20 s (3 steps) on 16 vCPUs, summing to 79 s."]}}